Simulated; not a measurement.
{"formula": "SrLa2Si6", "space_group": "P6/mmm", "property": "plasma frequency and Fermi velocity", "method": {"name": "r²SCAN", "program": "The DFT code and BoltzTraP2 26.3.1", "known_error": "In our tests on 28 metals, its plasma frequencies missed the measured ones by 13% in the median and were mostly too high, most of all in the magnets Fe and FeSn, at 1.7 and 2.6 times the measured."}, "notes": ["BoltzTraP2 interpolated the bands from 555 irreducible k-points. The sums over the Fermi surface are at 300 K, without spin–orbit coupling. The plasma frequency is Drude's, unscreened. All electrons are taken to have one mean free path λ, which isn't calculated. Correlations that make electrons heavier are left out."], "values": {"plasma_frequency_eV": 5.25, "rms_fermi_velocity_1e5_m_per_s": 6.33, "resistivity_times_mean_free_path_1e-16_ohm_m2": 11.9, "lowest_plasma_frequency_eV": 3.48, "highest_plasma_frequency_eV": 5.94, "resistivity_times_mean_free_path_along_best_axis_1e-16_ohm_m2": 9.53, "resistivity_times_mean_free_path_along_worst_axis_1e-16_ohm_m2": 23.3}, "structure": {"cell": {"a": 7.139, "c": 4.488}, "sites": [["Sr", "1a", 0, 0, 0], ["La", "2c", "1/3", "2/3", 0], ["Si", "6k", 0.3352, 0, 0.5]], "relaxed_in": "r²SCAN", "starting_structure": "a calculated one from the Alexandria database"}, "ground_state": {"method": "r²SCAN", "program": "dft", "energy_above_hull_meV_per_atom": 50, "magnetic_order": "none"}, "notes_on_the_results": {"notes": ["The plasma frequency is 5.94 eV in the ab plane and 3.48 along c, with a root mean square of 5.25. On their own k-mesh, these sums have 0.58 states per eV and atom at the Fermi level.", "The resistivity times λ is 9.53 × 10⁻¹⁶ Ω m² in the ab plane and 23.3 along c, with a harmonic mean of 11.9."]}, "run_times": {"this_property": ["r²SCAN single point with band energies, 2 runs (9 atoms, 324 k-points): 15 s (bands at 48 k-points) and 17 s (bands at 96 k-points) on 4 vCPUs (AMD EPYC).", "r²SCAN single point with band energies, 5 runs (9 atoms, 324 k-points): from 7 s (bands at 231 k-points) to 13 s (bands at 320 k-points) on 16 vCPUs (AMD EPYC), summing to 51 s.", "BoltzTraP2, band interpolation and Boltzmann transport, 4 runs (9 atoms, 4 bands): from 6 s (48 irreducible k-points) to 7 s (555 irreducible k-points) on 4 vCPUs (Intel Xeon), summing to 25 s.", "Together these used 17 vCPU-minutes."]}}